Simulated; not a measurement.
{"formula": "SrTe", "space_group": "Fm-3m", "property": "point defect", "of": {"defect": "interstitial H"}, "method": {"name": "HSE06 supercell at one k-point, with the atoms held where r²SCAN+rVV10 left them after a search in PBEsol, and corrected for its size", "program": "VASP 6.6.1, with our DFT code for the band gap and the permittivities, and pydefect 0.10.1 for the correction", "known_error": "Hydrogen's levels were 0.09 eV from measured ones on average in eight semiconductors."}, "notes": ["Charges from +1 to −1 were calculated, in a supercell of 54 atoms whose images lie 14.1 Å apart. There, at one mean-value k-point, away from Γ, VASP relaxed nine defect structures with PBEsol, and then, with r²SCAN+rVV10, the best at each charge that the defect held. A relaxation stops, often at its first step in the second functional, once it is predicted to gain under 4 meV more in the first or 8 meV in the second, and that gain is counted. One that runs out of steps may have up to 50 meV left. The size correction (after Kumagai and Oba) uses a static permittivity of 10.2.", "Only the nearest neighbours are listed, so longer bonds may be left out.", "The remaining notes are on the crystal's structure and ground state.", "The gap in r²SCAN+rVV10 is typically 20 to 30% too narrow, by our tests.", "With spin–orbit coupling a gap in r²SCAN+rVV10 is usually too narrow, so it needn't be nearer the real one than the gap without."], "caution": "Some of these results are doubtful; see the notes after them.", "structure": {"cell": {"a": 6.666}, "sites": [["Sr", "4a", 0, 0, 0], ["Te", "4b", 0.5, 0.5, 0.5]], "relaxed_in": "r²SCAN+rVV10", "starting_structure": "a calculated one from the Materials Project"}, "values": {"host_band_gap_eV": 2.45, "stable_charges": [1, -1], "transition_levels": [{"charges": "+1/-1", "above_valence_band_eV": 1.28, "below_conduction_band_eV": 1.17}]}, "ground_state": {"method": "r²SCAN+rVV10", "program": "our DFT code", "energy_above_hull_meV_per_atom": 0, "magnetic_order": "none"}, "notes_on_the_results": {"notes": ["VASP then ran HSE06 on four of the defect's structures and on the perfect cell, with the atoms held. Those are the states that were stable in r²SCAN or might become so, and the hybrid hasn't tested any other charge. The valence-band top is the perfect cell's highest level, moved by r²SCAN's step from its k-point to the true top, and the gap of 2.4 eV is HSE06's by our DFT code. These values leave out spin–orbit coupling, which narrows the ground state's gap by 0.27 eV.", "As the Fermi level rises through the gap, the defect's charge goes from +1 to −1. (+1/−1) lies 1.28 eV above the valence-band top and 1.17 eV below the conduction-band bottom. It takes more than one electron at once (negative U), and there the charge 0 lies 0.29 eV higher.", "Counting from the valence-band top, the study from r²SCAN+rVV10's energies, in the same gap, has (+1/−1) at 1.21 eV.", "At a charge of +1, it has 1 Te at 1.70 Å. At a charge of −1, it has 4 Sr at 2.56 to 2.61 Å and 2 Te at 3.10 Å.", "HSE06 often makes so wide a gap too narrow, by a few tenths of an eV or, in the widest, by over 2 eV, so levels may lie further from one edge or both than is given, and one just inside the true gap may be missed."]}, "run_times": {"this_property": ["Our DFT code, r²SCAN single point, 2 runs (2 atoms): 5 s (8×8×8 k-mesh) and 6 s (5×5×5 k-mesh) on 4 vCPUs (AMD EPYC).", "Our DFT code, r²SCAN single point with band energies, 4 runs (2 atoms): from 4 s (5×5×5 k-mesh, bands at 6 k-points) to 6 s (5×5×5 k-mesh, bands at 12 k-points) on 4 vCPUs (AMD EPYC), summing to 21 s.", "Our DFT code, HSE06 single point with band energies (2 atoms, 5×5×5 k-mesh, bands at 1 k-point): 5 s on 16 vCPUs (AMD EPYC).", "Our DFT code, r²SCAN DFPT Γ-point phonons, permittivity and Born charges with their ground state (2 atoms, 6×6×6 k-mesh, further k-points of its own for the field's response): 11 s on 4 vCPUs (AMD EPYC).", "pydefect, finite-size charge corrections, 19 runs: 2 to 3 s each on 4 vCPUs (AMD EPYC), summing to 54 s.", "Its runs, timed or not, include those on the perfect crystal, and the semilocal search for the defect's structures."]}}